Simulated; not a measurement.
{"formula": "KFe3(HAsO4)2(AsO4)2", "space_group": "C2/c", "property": "Bader charges", "method": {"name": "r²SCAN+U (U = 2.5 eV on Fe), with Bader's analysis of the density", "program": "our DFT code", "known_error": "In our tests on over 100 crystals, our DFT code's and VASP's mean charges of an element differed by 0.01 e in the median, and by about 0.3 e at most, in perchlorates, where our DFT code's match a calculation with all the electrons."}, "notes": ["A Bader charge is not an oxidation state: in a salt it's usually smaller, and in an alloy it also counts how the atoms share the space.", "Our own script averages the atoms' charges, and gives any maximum of the density on a bond between two like atoms of a non-metal or metalloid to those atoms.", "The remaining notes are on the crystal's structure and ground state.", "A non-collinear magnetic order, of which none was calculated, may be lower.", "In our tests on oxides, the gap in r²SCAN with a U missed measured ones by 0.5 eV on average, and was about as often too wide as too narrow.", "r²SCAN+U can choose the wrong magnetic order, or give one to a crystal that really has none."], "values": {"mean_charges_e": {"K": 0.9, "Fe": 2.01, "H": 0.65, "As": 2.84, "O": -1.23}, "mean_basin_volumes_Å3": {"K": 20.3, "Fe": 7.6, "H": 1.8, "As": 7.7, "O": 15.6}}, "structure": {"cell": {"a": 19.081, "b": 6.603, "c": 11.002, "beta": 100.27}, "sites": [["K", "4e", 0, 0.1602, 0.25], ["Fe", "4c", 0.25, 0.25, 0], ["Fe", "8f", 0.1495, 0.4789, 0.2258], ["H", "8f", 0.0379, 0.2505, 0.6002], ["As", "8f", 0.0783, 0.3397, 0.9487], ["As", "8f", 0.1977, 0.0202, 0.7295], ["O", "8f", 0.0072, 0.1764, 0.9084], ["O", "8f", 0.071, 0.4559, 0.0817], ["O", "8f", 0.0808, 0.4902, 0.337], ["O", "8f", 0.1464, 0.1777, 0.2466], ["O", "8f", 0.1468, 0.2228, 0.6882], ["O", "8f", 0.1486, 0.1846, 0.9655], ["O", "8f", 0.2377, 0.441, 0.14], ["O", "8f", 0.24, 0.476, 0.8642]], "relaxed_in": "r²SCAN+U (U = 2.5 eV on Fe)", "starting_structure": "a measured one from the Crystallography Open Database"}, "ground_state": {"method": "r²SCAN+U", "program": "our DFT code", "energy_above_hull_meV_per_atom": 0, "magnetic_order": "antiferromagnetic"}, "notes_on_the_results": {"notes": ["The basins leave out 4% of the cell, where the density is under 0.001 electrons per bohr³."]}, "run_times": {"this_property": ["Our DFT code, r²SCAN+U single point with Bader charges (104 atoms, 36 k-points, spin-polarised): 5.6 min on 32 vCPUs (AMD EPYC)."]}}